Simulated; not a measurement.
{"formula": "SrClF", "space_group": "P4/nmm", "property": "Seebeck coefficient against doping and temperature", "of": {"carriers": "holes"}, "method": {"name": "Boltzmann equation at a constant relaxation time, on HSE06's bands with spin–orbit coupling, as our own script fitted them to its levels and r²SCAN's", "program": "The DFT code and BoltzTraP2 26.3.1", "known_error": "In our only tests with gaps over 1 eV in r²SCAN, on three oxides and TiCoSb, whose gaps reach 2.2 eV, it fell short of all 14 measured coefficients, typically by a third."}, "notes": ["BoltzTraP2 interpolated the bands from 102 k-points that symmetry leaves distinct, and misses further points near the edges by about 1 meV.", "Each mass is that of one parabolic band with as many holes and the same conductivity or Seebeck coefficient.", "The values without an axis are for grains of all orientations side by side.", "While one sign of carrier conducts, the coefficient depends on how the relaxation time changes with energy, and not on its length. The second set of values has scattering in proportion to the density of states, which in doped crystals missed measurements by more, nearly always falling short, and sometimes had the wrong sign.", "Doping only moves the Fermi level in the static crystal's bands, which is crude at 10²¹ per cm³. Phonon drag and polarons are left out, and whether the crystal can be so doped or so heated isn't calculated.", "The remaining notes are on the crystal's structure and ground state.", "The gap of a halide in r²SCAN is typically 25 to 35% too narrow, by our tests."], "caution": "Some of these results are doubtful; see the notes after them.", "structure": {"origin_choice": 2, "cell": {"a": 4.124, "c": 6.98}, "sites": [["Sr", "2c", 0.25, 0.25, 0.2002], ["Cl", "2c", 0.25, 0.25, 0.6453], ["F", "2a", 0.75, 0.25, 0]], "relaxed_in": "r²SCAN", "starting_structure": "a measured one from the Crystallography Open Database"}, "values": {"net_doping_per_cm3": [1e+18, 1e+19, 1e+20, 1e+21], "seebeck_coefficient_microvolt_per_K": {"300 K": [706, 508, 314, 143], "600 K": [824, 625, 428, 240], "900 K": [878, 680, 482, 287]}, "seebeck_coefficient_with_scattering_by_density_of_states_microvolt_per_K": {"300 K": [619, 422, 231, 73], "600 K": [738, 540, 344, 160], "900 K": [810, 612, 414, 224]}, "seebeck_coefficient_by_axis_microvolt_per_K": {"a": {"300 K": [707, 509, 314, 145], "600 K": [826, 628, 430, 242], "900 K": [878, 679, 481, 286]}, "c": {"300 K": [701, 503, 308, 133], "600 K": [810, 612, 415, 227], "900 K": [880, 682, 484, 292]}}, "conductivity_over_relaxation_time_1e18_per_ohm_m_s": {"300 K": [0.0061, 0.06, 0.59, 4.9], "600 K": [0.0042, 0.042, 0.41, 3.8], "900 K": [0.0033, 0.033, 0.33, 3.2]}, "conductivity_over_relaxation_time_by_axis_1e18_per_ohm_m_s": {"a": {"300 K": [0.0077, 0.077, 0.75, 6.3], "600 K": [0.0054, 0.054, 0.53, 5.0], "900 K": [0.0043, 0.043, 0.43, 4.1]}, "c": {"300 K": [0.0028, 0.028, 0.27, 2.3], "600 K": [0.0018, 0.018, 0.17, 1.6], "900 K": [0.0014, 0.014, 0.14, 1.3]}}, "fermi_level_below_the_valence_band_top_eV": {"300 K": [-0.14, -0.08, -0.02, 0.05], "600 K": [-0.36, -0.25, -0.13, 0.0], "900 K": [-0.61, -0.43, -0.25, -0.07]}, "conductivity_mass_in_electron_masses": {"300 K": [4.7, 4.7, 4.8, 5.7], "600 K": [6.8, 6.8, 6.8, 7.3], "900 K": [8.5, 8.5, 8.5, 8.9]}, "seebeck_mass_in_electron_masses": {"300 K": [5.2, 5.2, 5.3, 5.7], "600 K": [6.4, 6.5, 6.5, 6.8], "900 K": [6.5, 6.5, 6.6, 6.6]}, "highest_power_factor_over_relaxation_time_1e10_W_per_m_K2_s": {"300 K": 10, "600 K": 22, "900 K": 26}, "doping_at_that_power_factor_per_cm3": {"300 K": 1e+21, "600 K": 1e+21, "900 K": 1e+21}, "seebeck_coefficient_at_that_power_factor_microvolt_per_K": {"300 K": 143, "600 K": 240, "900 K": 287}, "gap_of_these_bands_eV": 7.31}, "ground_state": {"method": "r²SCAN", "program": "dft", "energy_above_hull_meV_per_atom": 0, "magnetic_order": "none"}, "notes_on_the_results": {"notes": ["The bands are r²SCAN's, corrected by a fit to HSE06's own levels at 55 k-points. Near the edges the fit misses a point that is left out of it by about 4 meV, on average.", "The bands have a gap of 7.31 eV, against a gap of 6.47 eV in r²SCAN with spin–orbit coupling.", "Within 0.3 eV of their top, the valence bands have maxima at Γ (one valley), at Γ (one valley, 0.01 eV lower), at Γ (one valley, 0.17 eV lower), at R (2 valleys, 0.23 eV lower) and further off at other points. Valleys with a barrier of under 15 meV between them count as one.", "The highest power factor is sought among the dopings of 10¹⁷ to 10²¹ per cm³ that give the coefficient the carriers' own sign, and leave the Fermi level within 0.5 eV of the gap. At 300, 600 and 900 K it is still rising at one of those limits."]}, "run_times": {"this_property": ["r²SCAN+SOC single point with band energies, 2 runs (6 atoms, 72 k-points): 7 s (bands at 50 k-points) and 7 s (bands at 52 k-points) on 16 vCPUs (AMD EPYC).", "r²SCAN+SOC single point with band energies, 2 runs (6 atoms, 72 k-points): 12 s (bands at 20 k-points) and 12 s (bands at 12 k-points) on 4 vCPUs (AMD EPYC).", "Gaussian-process model of a hybrid's correction to the bands, 3 runs: 1 s each on 4 vCPUs (Intel Xeon), summing to 3 s.", "HSE06+SOC single point with band energies, 2 runs (6 atoms, 75 k-points, light settings): 31 s (bands at 19 k-points) and 34 s (bands at 24 k-points) on 16 vCPUs (AMD EPYC).", "BoltzTraP2, band interpolation and Boltzmann transport (6 atoms, 8 bands, 102 irreducible k-points): 5 s on 4 vCPUs (Intel Xeon).", "BoltzTraP2, band interpolation and search for valleys (6 atoms, 8 bands, 102 irreducible k-points): 2 s on 4 vCPUs (Intel Xeon).", "Together these used 23 vCPU-minutes."]}}